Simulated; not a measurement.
{"formula": "Ni2VAl", "space_group": "Fm-3m", "property": "phonon spectrum", "method": {"name": "harmonic phonons by finite displacements in r²SCAN", "program": "The DFT code for the forces and phonopy 4.13 for the interpolation, with our own scripts for the force constants and sums", "known_error": "In our tests on crystals that r²SCAN makes metals without moments, the entropy at 298 K was typically 2% from the measured one and at worst 13% too low (13 crystals), the highest optical frequency at Γ, without any longitudinal shift, typically 4% and at worst 14% (14), and the zone's boundary wasn't tested."}, "notes": ["The force constants are from frozen waves at 6 distinct wavevectors, on a superlattice that is at least 11 Å across.", "The electrons are smeared by 0.15 eV, which weakens any anomaly that comes from the Fermi surface.", "The sums over the modes are given whether or not the crystal survives to each temperature, and leave out anharmonicity, thermal expansion and the electrons' part.", "The k-points can move a metal's low modes far: in our tests a denser mesh raised one by half in one metal, and made a large imaginary one real in another.", "An instability that the Fermi surface causes between the calculated wavevectors could be missed, as could a weak one to a uniform strain.", "The Debye temperature is that of a Debye spectrum with the same mean frequency, and can lie far from the usual one, which rests on the sound waves.", "The dispersion's lines are in the reciprocal axes of the conventional cell, and run from Γ up to the wave that doubles the primitive cell. A point with * is interpolated, which is least sure for the lowest branches, and can make a real mode imaginary."], "structure": {"cell": {"a": 5.748}, "sites": [["Ni", "8c", 0.25, 0.25, 0.25], ["V", "4a", 0, 0, 0], ["Al", "4b", 0.5, 0.5, 0.5]], "relaxed_in": "r²SCAN", "starting_structure": "a calculated one from the Materials Project"}, "values": {"has_imaginary_modes": false, "highest_frequency_cm-1": 358, "optical_frequencies_at_gamma_cm-1": [124, 124, 124, 217, 217, 217, 340, 340, 340], "frequencies_at_zone_boundary_cm-1": {"X": [59, 59, 110, 147, 147, 179, 198, 223, 223, 352, 352, 358], "L": [85, 85, 114, 114, 114, 134, 240, 240, 258, 332, 337, 337]}, "dispersion_cm-1": {"(ζ, 0, 0)": {"ζ = 0": [0, 0, 0, 124, 124, 124, 217, 217, 217, 340, 340, 340], "ζ = 1/4*": [60, 60, 76, 114, 114, 124, 220, 220, 221, 335, 342, 342], "ζ = 1/2": [88, 88, 109, 109, 121, 129, 225, 225, 227, 333, 346, 346], "ζ = 3/4*": [67, 67, 114, 137, 137, 163, 212, 224, 224, 349, 350, 350], "ζ = 1": [59, 59, 110, 147, 147, 179, 198, 223, 223, 352, 352, 358]}, "(ζ, ζ, 0)": {"ζ = 0": [0, 0, 0, 124, 124, 124, 217, 217, 217, 340, 340, 340], "ζ = 1/4*": [23, 81, 104, 109, 125, 126, 220, 222, 228, 336, 338, 343], "ζ = 1/2": [34, 84, 95, 130, 130, 154, 212, 238, 246, 334, 336, 348], "ζ = 3/4*": [47, 104, 113, 130, 136, 139, 205, 230, 239, 345, 348, 355], "ζ = 1": [59, 59, 110, 147, 147, 179, 198, 223, 223, 352, 352, 358]}, "(ζ, ζ, ζ)": {"ζ = 0": [0, 0, 0, 124, 124, 124, 217, 217, 217, 340, 340, 340], "ζ = 1/8*": [33, 33, 88, 115, 122, 122, 217, 221, 221, 339, 340, 340], "ζ = 1/4*": [61, 61, 98, 116, 116, 149, 223, 229, 229, 335, 339, 339], "ζ = 3/8*": [79, 79, 98, 113, 113, 153, 237, 237, 246, 332, 338, 338], "ζ = 1/2": [85, 85, 114, 114, 114, 134, 240, 240, 258, 332, 337, 337]}}, "density_of_states": {"bin_width_cm-1": 20, "percent_of_modes": [0, 1, 3, 6, 10, 9, 15, 6, 1, 0, 5, 15, 4, 0, 0, 0, 9, 16]}, "mean_frequency_cm-1": 197, "mean_frequency_by_element_cm-1": {"Ni": 125, "V": 227, "Al": 311}, "debye_temperature_of_the_mean_frequency_K": 378, "widest_gap_cm-1": 74, "branch_groups": [{"branches": 6, "range_cm-1": [0, 179], "kinetic_energy_percent": {"Ni": 91}}, {"branches": 3, "range_cm-1": [198, 258], "kinetic_energy_percent": {"V": 82, "Ni": 10}}, {"branches": 3, "range_cm-1": [332, 358], "kinetic_energy_percent": {"Al": 84}}], "zero_point_energy_meV_per_atom": 36.6, "vibrational_free_energy_meV_per_atom": {"50 K": 36, "100 K": 33, "200 K": 16, "298 K": -12, "600 K": -138, "1000 K": -363}, "vibrational_entropy_J_per_K_mol_atoms": {"50 K": 3.1, "100 K": 10.1, "200 K": 22.3, "298 K": 31.1, "600 K": 47.7, "1000 K": 60.2}, "isochoric_heat_capacity_J_per_K_mol_atoms": {"50 K": 6.5, "100 K": 14.0, "200 K": 20.7, "298 K": 22.8, "600 K": 24.4, "1000 K": 24.7}, "isochoric_specific_heat_at_298_K_J_per_g_K": 0.467, "mean_on_site_force_constant_N_per_m": {"Ni": 66, "V": 163, "Al": 163}, "rms_displacement_along_one_axis_at_298_K_Å": {"Ni": 0.116, "V": 0.073, "Al": 0.087}, "rms_displacement_along_one_axis_at_0_K_Å": {"Ni": 0.052, "V": 0.041, "Al": 0.05}}, "measured": ["Measured: Debye temperature 358 K (Heusler).", "Measured: Debye temperature 358 K (calorimetric, low-temperature specific heat)."], "ground_state": {"method": "r²SCAN", "program": "dft", "energy_above_hull_meV_per_atom": 40, "magnetic_order": "none"}, "notes_on_the_results": {"notes": ["The zone's boundary is listed only where a wave doubles the cell. The softest mode there has 90% of its kinetic energy on Ni, and moves the atoms mostly across the wavevector. Ni moves furthest."]}, "run_times": {"this_property": ["r²SCAN single point (4 atoms, 3,456 k-points): 8 s on 4 vCPUs (AMD EPYC).", "r²SCAN single point, 11 runs: from 23 s (4 atoms, 3,456 k-points) to 99 s (16 atoms, 864 k-points) on 16 vCPUs (AMD EPYC), summing to 12 min.", "phonopy, phonon spectrum and thermal properties from given force constants (4 atoms): 2 s on 4 vCPUs (AMD EPYC).", "phonopy, phonon density of states from given force constants (4 atoms): 2 s on 4 vCPUs (AMD EPYC).", "phonopy, phonon dispersion from given force constants (4 atoms): 2 s on 4 vCPUs (AMD EPYC).", "Together these used 3.1 vCPU-hours."]}}